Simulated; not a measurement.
{"formula": "Y3Ni2Al9", "space_group": "Immm", "property": "plasma frequency and Fermi velocity", "method": {"name": "r²SCAN", "program": "The DFT code and BoltzTraP2 26.3.1", "known_error": "In our tests on 28 metals, its plasma frequencies missed the measured ones by 13% in the median and were mostly too high, most of all in the magnets Fe and FeSn, at 1.7 and 2.6 times the measured."}, "notes": ["BoltzTraP2 interpolated the bands from 980 irreducible k-points. The sums over the Fermi surface are at 300 K, without spin–orbit coupling. The plasma frequency is Drude's, unscreened. All electrons are taken to have one mean free path λ, which isn't calculated. Correlations that make electrons heavier are left out."], "structure": {"cell": {"a": 4.201, "b": 9.894, "c": 12.108}, "sites": [["Y", "2a", 0, 0, 0], ["Y", "4i", 0, 0, 0.3127], ["Ni", "4h", 0, 0.2118, 0.5], ["Al", "2d", 0.5, 0, 0.5], ["Al", "8l", 0, 0.2815, 0.1198], ["Al", "8l", 0, 0.3646, 0.3422]], "relaxed_in": "r²SCAN", "starting_structure": "a calculated one from the Alexandria database"}, "values": {"plasma_frequency_eV": 3.74, "rms_fermi_velocity_1e5_m_per_s": 5.12, "resistivity_times_mean_free_path_1e-16_ohm_m2": 19.2, "lowest_plasma_frequency_eV": 2.61, "highest_plasma_frequency_eV": 4.22, "resistivity_times_mean_free_path_along_best_axis_1e-16_ohm_m2": 15.6, "resistivity_times_mean_free_path_along_worst_axis_1e-16_ohm_m2": 35.1}, "ground_state": {"method": "r²SCAN", "program": "dft", "energy_above_hull_meV_per_atom": 53, "magnetic_order": "none"}, "notes_on_the_results": {"notes": ["The plasma frequency is 4.22 eV along b, 4.17 along a and 2.61 along c, with a root mean square of 3.74. On their own k-mesh, these sums have 0.37 states per eV and atom at the Fermi level.", "The resistivity times λ is 15.6 × 10⁻¹⁶ Ω m² along a, 15.6 along b and 35.1 along c, with a harmonic mean of 19.2."]}, "run_times": {"this_property": ["r²SCAN single point with band energies, 7 runs (14 atoms, 192 k-points): from 8 s (bands at 60 k-points) to 28 s (bands at 980 k-points) on 16 vCPUs, summing to 1.8 min.", "BoltzTraP2, band interpolation and Boltzmann transport, 4 runs (14 atoms, 7 bands): from 4 s (60 irreducible k-points) to 7 s (980 irreducible k-points) on 4 vCPUs (AMD EPYC), summing to 19 s.", "Together these used 30 vCPU-minutes."]}}